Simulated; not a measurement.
{"formula": "Ca5Pb3", "space_group": "P6_3mc", "property": "electric field gradients and quadrupole couplings", "method": {"name": "r²SCAN", "program": "dft", "known_error": "In our tests on 74 crystals, 83 quadrupole couplings of various elements lay typically 10% from the measured ones, and within 25% four times in five, though small ones can be far off."}, "notes": ["The gradients are for atoms at rest. Vzz is the tensor's principal value of largest size. A coupling is the size of eQVzz/h, for the isotope's tabulated quadrupole moment Q (Stone, IAEA, INDC(NDS)-0833, 2021). A site's number counts its element's sites in the structure's order.", "Spin–orbit coupling is left out, which can move the gradients at and beside Pb. In our tests it moved some heavy elements' by next to nothing, and Bi's in Bi₂Se₃ by over half.", "We haven't compared a gradient at Pb1, Pb2 and Pb3 with measurement, so the known error doesn't cover it.", "The remaining notes are on the crystal's structure and ground state.", "The ground state's band edges weren't searched for again with spin–orbit coupling, so its gap with that may be too wide. The ground state's two gaps alone don't show whether spin–orbit coupling has inverted the bands.", "Without spin–orbit coupling, the gap in r²SCAN of a compound of Pb, Bi or Po can be far wider than the real one, as it is in PbTe and Bi₂Te₃."], "caution": "Some of these results are doubtful; see the notes after them.", "structure": {"cell": {"a": 16.299, "c": 6.949}, "sites": [["Ca", "6c", 0.0917, 0.9083, 0], ["Ca", "6c", 0.2447, 0.7553, 0.4702], ["Ca", "6c", 0.4268, 0.5732, 0.9321], ["Ca", "12d", 0.0091, 0.343, 0.2112], ["Pb", "6c", 0.1294, 0.8706, 0.5297], ["Pb", "6c", 0.2029, 0.7971, 0.9244], ["Pb", "6c", 0.4571, 0.5429, 0.4427]], "relaxed_in": "r²SCAN", "starting_structure": "a calculated one from the Materials Cloud three-dimensional crystals database, as copied in the data set Massive Atomic Diversity"}, "values": {"sites": {"Ca1": {"Vzz_1e21_V_per_m2": 2.32, "asymmetry": 0.98, "isotope": "43Ca", "quadrupole_coupling_size_MHz": 2.29, "highest_NQR_line_MHz": 0.44}, "Ca2": {"Vzz_1e21_V_per_m2": -3.41, "asymmetry": 0.58, "Vzz_axis": "at right angles to c", "isotope": "43Ca", "quadrupole_coupling_size_MHz": 3.37, "highest_NQR_line_MHz": 0.696}, "Ca3": {"Vzz_1e21_V_per_m2": 1.69, "asymmetry": 0.71, "Vzz_axis": "at right angles to c (towards a neighbouring Pb)", "isotope": "43Ca", "quadrupole_coupling_size_MHz": 1.67, "highest_NQR_line_MHz": 0.339}, "Ca4": {"Vzz_1e21_V_per_m2": -1.39, "asymmetry": 0.82, "Vzz_axis": "towards a neighbouring Pb", "isotope": "43Ca", "quadrupole_coupling_size_MHz": 1.37, "highest_NQR_line_MHz": 0.273}, "Pb1": {"Vzz_1e21_V_per_m2": 53.6, "asymmetry": 0.53}, "Pb2": {"Vzz_1e21_V_per_m2": 72.8, "asymmetry": 0.03}, "Pb3": {"Vzz_1e21_V_per_m2": 27.1, "asymmetry": 0.29}}}, "ground_state": {"method": "r²SCAN", "program": "dft", "energy_above_hull_meV_per_atom": 15, "magnetic_order": "none"}, "notes_on_the_results": {"notes": ["Where the asymmetry is near 1, Vzz's sign and axis say little."]}, "run_times": {"this_property": ["r²SCAN single point with electric field gradients (48 atoms, 54 k-points): 3.4 min on 16 vCPUs (Intel Xeon)."]}}